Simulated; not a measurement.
{"formula": "Ca3Ir4Si4", "space_group": "I-43m", "property": "vacancy", "of": {"defect": "Ca vacancy", "charge": 0}, "method": {"name": "r²SCAN supercell, relaxed in a fixed cell", "program": "dft", "known_error": "In 25 pure metals the vacancy's energy was 0.3 eV from the measured one on average and up to 1.1 eV off; no alloy or metallic compound was checked, and of magnetic compounds only two oxides, whose O vacancies were 0.3 and 0.9 eV too high."}, "notes": ["It is in a supercell of 55 atoms that repeats every 10.5 Å.", "In the compound the chemical potential of Ca is at most its element's, and wherever it is lower, the vacancy costs less by as much.", "The values leave out spin–orbit coupling."], "values": {"formation_energy_with_its_atom_put_in_its_element_eV": 2.68, "the_same_with_no_atom_moved_eV": 3.2, "element_as": "fcc Ca (space group Fm-3m)", "change_of_net_moment_muB": 0.0}, "structure": {"cell": {"a": 7.421}, "sites": [["Ca", "6b", 0, 0.5, 0.5], ["Ir", "8c", 0.139, 0.139, 0.139], ["Si", "8c", 0.3167, 0.3167, 0.3167]], "relaxed_in": "r²SCAN", "starting_structure": "a measured one from the Crystallography Open Database"}, "ground_state": {"method": "r²SCAN", "program": "dft", "energy_above_hull_meV_per_atom": 0, "magnetic_order": "none"}, "notes_on_the_results": {"notes": ["Relaxing moves the nearest atoms: 8 Si by between 0.15 Å inwards and 0.09 Å outwards; 4 Ir by 0.03 Å inwards on average.", "A learned potential (PET-OMat) gave DFT its first guess, and found no other low minimum by pushing the atoms around this vacancy. From the undistorted crystal, DFT reached the same energy."]}, "run_times": {"this_property": ["The learned potential PET-OMat, relaxations of a supercell with a vacancy (54 atoms, 1 defect position): 42 s on 16 vCPUs (AMD EPYC).", "r²SCAN relaxation in a fixed cell, 3 runs (16 k-points): from 30 s (54 atoms, 4 steps) to 44 s (55 atoms, 5 steps) on 16 vCPUs (AMD EPYC), summing to 1.8 min.", "r²SCAN single point, 7 runs: from 25 s (54 atoms, 16 k-points) to 2.5 min (54 atoms, 196 k-points) on 16 vCPUs (AMD EPYC), summing to 6.8 min.", "r²SCAN single point (11 atoms, 80 k-points): 9 s on 4 vCPUs (AMD EPYC).", "Together these used 2.5 vCPU-hours.", "Its runs, timed or not, include those on the perfect crystal, but not any shared ones behind its element's energy."]}}